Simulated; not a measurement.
{"formula": "Eu2NiPdGa4", "space_group": "Amm2", "property": "orbital make-up of the electronic states", "method": {"name": "r²SCAN, with Löwdin's projections of the states", "program": "our DFT code", "known_error": "In our tests on 61 crystals, our DFT code and VASP agreed within 0.05 eV on a centre and 1 point on a share nine times in ten, but another choice of orbitals often changes a share by 10 to 60% of itself, and typically moves a centre by 0.1 eV, or by 0.3 for an early metal's d and 0.7 for a metal's p."}, "notes": ["Our DFT code projects the states on free atoms' orbitals, made orthogonal by Löwdin's method, and our own script averages over energy, so counts and shares are approximate.", "A shell's centre is the mean energy of the middle 80% of its filled states, over all its element's atoms, and its marks are the means around their 10% and 90% points. Its count includes its share of the bonds, so a formally empty shell has one too.", "Energies are from the Fermi level, and states are counted down to −12 eV, or −17 for Eu 5d, Ga 4s and Ga 4p. A shell may have gaps between its marks, so its centre is a mean and needn't be a level. Weight in a distant band can pull a mark far out, and the centre too.", "Densities of states are of both spins, and are converged to about 5%, except beside narrow peaks and in dips. Those at the Fermi level are averaged over about 0.1 eV, so beside a steep edge they take in its tail.", "The rest of the states lies in shells that aren't named, such as most elements' outer s, or in no orbital, as between the atoms. Most metals' empty p shells aren't projected on, so their neighbours' counts and shares take in part of that weight.", "The d shell of Eu is wide enough to take in part of the neighbours' states, so its weight in the filled states and at the Fermi level can be too high.", "These states are calculated without spin–orbit coupling, which would split Eu 4f.", "The remaining notes are on the crystal's structure and ground state.", "r²SCAN puts Eu's filled 4f levels too high, which narrows the gap of a compound of divalent Eu or closes it, and its volume can be 5% too small.", "r²SCAN can choose the wrong magnetic order in a metal."], "structure": {"cell": {"a": 7.105, "b": 4.103, "c": 10.828}, "sites": [["Eu", "2a", 0, 0, 0], ["Eu", "2b", 0.5, 0, 0.1077], ["Ni", "2a", 0, 0, 0.2696], ["Pd", "2b", 0.5, 0, 0.8339], ["Ga", "4c", 0.1822, 0, 0.7172], ["Ga", "4c", 0.292, 0, 0.3844]], "relaxed_in": "r²SCAN", "starting_structure": "a calculated one from the Open Quantum Materials Database"}, "values": {"filled_shells": {"Eu 5d": {"electrons_per_atom": 1.7, "centre_eV": -2.88, "lower_mark_eV": -7.4, "upper_mark_eV": -0.4}, "Eu 4f": {"electrons_per_atom": 6.8, "centre_eV": -0.34, "lower_mark_eV": -0.5, "upper_mark_eV": -0.2}, "Ni 3d": {"electrons_per_atom": 8.9, "centre_eV": -1.93, "lower_mark_eV": -2.9, "upper_mark_eV": -1.0}, "Pd 4d": {"electrons_per_atom": 9.2, "centre_eV": -3.7, "lower_mark_eV": -5.1, "upper_mark_eV": -2.3}, "Ga 4s": {"electrons_per_atom": 1.1, "centre_eV": -6.45, "lower_mark_eV": -9.0, "upper_mark_eV": -2.1}, "Ga 4p": {"electrons_per_atom": 2.1, "centre_eV": -2.79, "lower_mark_eV": -6.9, "upper_mark_eV": -0.5}}, "states_at_the_fermi_level_per_eV_per_atom": 0.68, "mean_states_per_eV_per_atom_in_ranges_from_the_fermi_level": {"−1.5 to 0 eV": 1.7, "−0.3 to 0 eV": 2.23, "0 to 0.3 eV": 0.53, "0 to 1.5 eV": 0.41}, "shares_at_the_fermi_level_percent": {"Eu 4f": 33, "Ga 4p": 30, "Eu 5d": 18, "Ni 3d": 8, "Ga 4s": 3, "Pd 4d": 3, "the rest": 4}, "states_at_the_fermi_level_per_eV_per_atom_of_its_element": {"Eu 5d": 0.5, "Eu 4f": 0.89, "Ni 3d": 0.43, "Pd 4d": 0.17, "Ga 4s": 0.044, "Ga 4p": 0.41}}, "ground_state": {"method": "r²SCAN", "program": "our DFT code", "energy_above_hull_meV_per_atom": 34, "magnetic_order": "ferromagnetic"}, "notes_on_the_results": {"notes": ["Within 1.5 eV of the Fermi level the density of states, per eV and atom and averaged over about 0.1 eV, is highest (6.95) at −0.35 eV. It stays above half of that from −0.47 to −0.23 eV. Within 1.5 eV of the Fermi level it is lowest (0.34) at +0.90 eV."]}, "run_times": {"this_property": ["Our DFT code, r²SCAN single point with density of states (8 atoms, 405 k-points, 2,890-point k-mesh for the density of states, spin-polarised): 3.4 min on 16 vCPUs (Intel Xeon)."]}}